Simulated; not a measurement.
{"material": "amorphous Al₅₁Hf₄₉ oxide", "family": "amorphous high-κ oxides", "design": {"base": "Hf", "second": "Al", "second_percent": 51, "third": null, "third_percent": 0, "fourth": null, "fourth_percent": 0, "nitrogen": 0}, "nominal_atomic_percent": {"Al": 18.58, "Hf": 17.85, "O": 63.57}, "method": "One cell of this glass, which learned potentials quenched from the melt and DFT then relaxed. One cell's values scatter about the glass's. Springs kept the hot anions from pairing. So fast a quench leaves more disorder than a real glass has, and the composition may really crystallise or unmix. VASP then calculated the cells in r²SCAN+rVV10 at one k-point, without spin. A cell counts as relaxed if no force is over 0.15 eV/Å. A learned potential proposes how the ions follow a strain or a field, and directions in which it slides are pinned. That can leave one cell's modulus a fifth too high. The moduli are Voigt's averages, an upper bound. Neighbours are counted within 1.32 times the cation's usual distance to its three nearest anions, and their means are over the cations. The mean bond length averages each kind of bond's median. The formation energy is from the elements' crystals and molecules, whose runs had their own cutoff and k-meshes, with no correction. The electrons' responses are plain r²SCAN's. The spectrum is of independent electrons on a finer mesh, with the empty bands raised by HSE06's shift. Tauc's line is fitted where α is 30,000 to 200,000 per cm, and no gap is given where it ends well below the cells' lowest transitions. The index is at 633 nm, from ε∞ in a finite field, with that spectrum's dispersion.", "check_against_measurements": {"summary": "Against measurements on dense films and bulk glasses of oxides and oxynitrides, this method's mean error, and its root-mean-square error in a change, were: density 1% low and 5% (45 cases); Young's modulus 18% low and 21% (29 cases); index 1% high and 3% (34 cases); dielectric constant κ 3% low and 37% (76 cases); Tauc gap 13% low and 23% (31 cases, and 1 with no value). Over amorphous materials of all sorts, they were 1% high and 2% for 50 bond lengths, and 1% high and 13% for 53 coordination numbers. No formation energy or thermal conductivity was compared.", "properties": {"density": {"bar": "met", "least_change_taken_as_resolved": "12%"}, "Young's modulus": {"bar": "missed, with an error in a change of 21% (23% among films), against a bar of 11% and 64% for predicting no change", "least_change_taken_as_resolved": "26%"}, "refractive index": {"bar": "missed, with an error in a change of 4.1% among films, against a bar of 3.5% and 19% for predicting no change", "least_change_taken_as_resolved": "7%"}, "dielectric constant κ": {"bar": "missed, with an error in a change of 37% (45% among films), against a bar of 15% and 90% for predicting no change", "least_change_taken_as_resolved": "57%"}, "Tauc gap": {"bar": "missed, with an error in a change of 23%, against a bar of 9% and 39% for predicting no change", "least_change_taken_as_resolved": "26%"}, "mean bond length": {"bar": "missed, with an error in a change of 2.7% among films, against a bar of 2% and 22% for predicting no change", "least_change_taken_as_resolved": "4%"}, "mean coordination number": {"bar": "missed, with an error in a change of 13% (15% among films), against a bar of 10% and 69% for predicting no change", "least_change_taken_as_resolved": "17%"}}}, "atoms_in_the_cell": {"Al": 18, "Hf": 17, "O": 61}, "density_g_per_cm3": 7.002, "youngs_modulus_gpa": 163.842, "mean_coordination": 5.6, "mean_bond_length_angstrom": 1.978, "formation_energy_ev_per_atom": -3.503, "static_dielectric_constant": 14.884, "refractive_index": 1.936, "tauc_gap_ev": 5.526, "bulk_modulus_gpa": 115.074, "shear_modulus_gpa": 64.878, "electronic_dielectric_constant": 3.663, "hse06_gap_between_levels_at_gamma_ev": 5.218, "failures": [], "structure_from_the_learned_potential": {"cubic_cell_side_angstrom": 10.25, "positions_angstrom": {"Al": [[7.788, 8.855, 8.408], [6.992, 5.976, 5.206], [6.783, 4.18, 2.974], [4.993, 7.757, 9.079], [4.38, 5.924, 6.833], [1.313, 3.959, 2.532], [7.956, 5.244, 0.282], [4.043, 9.294, 3.485], [4.682, 1.243, 6.548], [2.926, 8.838, 0.695], [5.26, 8.361, 6.023], [3.788, 1.961, 9.373], [6.84, 4.181, 7.499], [2.307, 6.009, 1.547], [10.006, 6.363, 7.335], [2.479, 1.46, 2.355], [9.025, 8.532, 5.711], [0.892, 9.263, 3.146]], "Hf": [[2.203, 9.123, 7.703], [0.737, 0.747, 10.119], [5.469, 6.936, 2.353], [9.298, 1.298, 6.918], [6.985, 0.818, 4.636], [5.001, 4.892, 10.107], [1.92, 6.909, 5.096], [9.152, 6.812, 3.311], [9.439, 1.828, 2.749], [1.936, 1.213, 5.378], [7.747, 9.499, 1.637], [7.749, 1.905, 9.66], [4.312, 3.705, 4.736], [9.565, 4.052, 5.42], [0.343, 4.076, 9.37], [10.073, 7.604, 0.18], [5.568, 1.707, 1.714]], "O": [[3.233, 5.421, 5.476], [3.984, 5.616, 1.58], [0.813, 0.745, 3.653], [9.814, 6.059, 9.164], [0.672, 10.243, 6.648], [0.024, 5.976, 5.274], [8.262, 8.436, 10.093], [0.181, 4.591, 7.4], [1.526, 5.814, 3.129], [6.011, 0.09, 2.928], [7.351, 7.697, 2.453], [5.261, 4.338, 6.7], [10.179, 2.134, 8.848], [5.642, 7.112, 0.3], [6.624, 5.138, 1.481], [8.847, 3.703, 0.064], [5.622, 10.072, 5.787], [2.349, 0.951, 9.019], [7.758, 2.672, 7.761], [8.261, 10.071, 5.94], [3.42, 0.675, 3.68], [7.53, 2.551, 2.593], [5.001, 1.503, 8.224], [5.035, 8.034, 4.186], [6.057, 2.913, 0.116], [9.149, 6.113, 1.347], [3.538, 8.778, 9.299], [0.047, 8.317, 4.485], [5.88, 6.746, 6.32], [0.707, 9.136, 9.326], [2.596, 3.075, 3.37], [4.317, 6.162, 8.591], [3.533, 3.692, 9.511], [1.847, 7.43, 0.723], [1.84, 10.018, 1.523], [3.587, 7.804, 6.554], [4.19, 8.577, 1.859], [3.344, 2.479, 5.994], [8.153, 5.058, 3.87], [10.157, 3.583, 3.476], [8.504, 2.217, 5.118], [5.716, 2.239, 5.284], [0.535, 2.501, 6.034], [8.893, 7.83, 7.349], [6.876, 5.075, 9.068], [6.1, 8.599, 8.03], [5.185, 3.251, 2.922], [6.642, 0.442, 0.43], [3.737, 1.506, 0.978], [9.882, 8.509, 2.043], [7.946, 7.44, 4.855], [8.373, 0.28, 8.497], [1.227, 7.381, 7.036], [1.38, 4.679, 0.835], [0.994, 2.225, 1.48], [7.949, 4.978, 6.378], [3.206, 0.079, 6.484], [8.504, 0.122, 3.306], [5.745, 5.383, 3.991], [9.1, 0.889, 0.884], [2.39, 8.492, 3.845]]}}, "structure_relaxed_by_dft": {"cubic_cell_side_angstrom": 10.216, "positions_angstrom": {"Al": [[7.767, 8.822, 8.372], [6.982, 5.973, 5.193], [6.751, 4.157, 2.974], [4.982, 7.726, 9.053], [4.355, 5.898, 6.813], [1.293, 3.956, 2.515], [7.937, 5.204, 0.287], [4.118, 9.308, 3.469], [4.675, 1.249, 6.529], [2.927, 8.818, 0.697], [5.249, 8.331, 6.022], [3.765, 1.956, 9.336], [6.824, 4.175, 7.474], [2.3, 6.003, 1.551], [9.962, 6.322, 7.293], [2.443, 1.462, 2.345], [9.027, 8.519, 5.697], [0.914, 9.23, 3.115]], "Hf": [[2.196, 9.092, 7.683], [0.72, 0.731, 10.066], [5.455, 6.901, 2.36], [9.276, 1.3, 6.892], [6.967, 0.821, 4.62], [4.976, 4.866, 10.084], [1.927, 6.918, 5.077], [9.144, 6.783, 3.305], [9.401, 1.823, 2.719], [1.944, 1.203, 5.35], [7.717, 9.449, 1.627], [7.697, 1.893, 9.619], [4.29, 3.702, 4.728], [9.538, 4.038, 5.399], [0.367, 4.046, 9.326], [10.04, 7.559, 0.169], [5.519, 1.694, 1.725]], "O": [[3.218, 5.401, 5.454], [3.965, 5.584, 1.59], [0.816, 0.751, 3.609], [9.771, 6.008, 9.13], [0.667, 10.189, 6.607], [0.022, 5.967, 5.262], [8.233, 8.4, 10.056], [0.201, 4.556, 7.365], [1.497, 5.829, 3.128], [5.945, 0.06, 2.939], [7.333, 7.657, 2.448], [5.243, 4.318, 6.685], [10.155, 2.119, 8.791], [5.631, 7.075, 0.301], [6.601, 5.105, 1.479], [8.82, 3.66, 0.067], [5.598, 10.038, 5.757], [2.342, 0.927, 8.969], [7.743, 2.671, 7.729], [8.228, 10.037, 5.929], [3.42, 0.702, 3.657], [7.472, 2.514, 2.61], [5.01, 1.504, 8.211], [5.031, 7.988, 4.182], [6.001, 2.902, 0.126], [9.122, 6.077, 1.348], [3.532, 8.748, 9.272], [0.075, 8.293, 4.46], [5.859, 6.714, 6.306], [0.692, 9.092, 9.281], [2.563, 3.071, 3.371], [4.284, 6.138, 8.569], [3.471, 3.684, 9.476], [1.843, 7.419, 0.723], [1.822, 9.986, 1.507], [3.57, 7.775, 6.536], [4.197, 8.557, 1.848], [3.333, 2.472, 5.991], [8.116, 5.037, 3.867], [10.1, 3.586, 3.443], [8.468, 2.224, 5.112], [5.7, 2.241, 5.267], [0.54, 2.483, 5.986], [8.866, 7.802, 7.326], [6.852, 5.05, 9.044], [6.076, 8.575, 7.993], [5.143, 3.254, 2.909], [6.603, 0.44, 0.446], [3.696, 1.504, 0.967], [9.852, 8.476, 2.03], [7.939, 7.432, 4.842], [8.355, 0.276, 8.479], [1.216, 7.348, 7.019], [1.359, 4.688, 0.838], [0.982, 2.23, 1.452], [7.943, 4.992, 6.377], [3.21, 0.081, 6.465], [8.469, 0.118, 3.297], [5.728, 5.366, 3.988], [9.062, 0.874, 0.87], [2.42, 8.499, 3.83]]}}, "run_times": ["melt and quench on the learned potential PET-MAD-S 1.6 (with VASP's single points, to correct its pressure), 4 runs (96 to 99 atoms): 5,983 to 6,423 s each on 4 vCPUs (AMD EPYC).", "r²SCAN+rVV10 relaxation in VASP, 6 runs (96 to 99 atoms): 186 to 414 s each on 16 vCPUs (AMD EPYC, Intel Xeon).", "r²SCAN response to a field in VASP, 4 runs (96 to 99 atoms): 713 to 1,411 s each on 16 vCPUs (AMD EPYC, Intel Xeon).", "r²SCAN+rVV10 force constants in VASP, 4 runs (96 to 99 atoms): 509 to 709 s each on 16 vCPUs (AMD EPYC, Intel Xeon).", "r²SCAN+rVV10 elastic constants in VASP, 6 runs (96 to 99 atoms): 682 to 1,381 s each on 16 vCPUs (AMD EPYC, Intel Xeon).", "HSE06 levels in VASP, 4 runs (96 to 99 atoms): 112 to 274 s each on 16 vCPUs (AMD EPYC, Intel Xeon).", "r²SCAN optical spectrum in VASP, 4 runs (96 to 99 atoms): 355 to 711 s each on 16 vCPUs (AMD EPYC, Intel Xeon).", "melt and quench on the learned potential PET-MAD-S 1.6, 2 runs (96 atoms): 3,528 to 3,591 s each on 4 vCPUs (Intel Xeon)."]}